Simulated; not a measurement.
{"formula": "K2PbO2", "space_group": "P-1", "property": "electric field gradients and quadrupole couplings", "method": {"name": "r²SCAN", "program": "dft", "known_error": "In our tests on 74 crystals, 83 quadrupole couplings of various elements lay typically 10% from the measured ones, and within 25% four times in five, though small ones can be far off."}, "notes": ["The gradients are for atoms at rest. Vzz is the tensor's principal value of largest size. A coupling is the size of eQVzz/h, for the isotope's tabulated quadrupole moment Q (Stone, IAEA, INDC(NDS)-0833, 2021). A site's number counts its element's sites in the structure's order.", "Spin–orbit coupling is left out, which can move the gradients at and beside Pb. In our tests it moved some heavy elements' by next to nothing, and Bi's in Bi₂Se₃ by over half.", "We haven't compared a gradient at Pb1 and Pb2 with measurement, so the known error doesn't cover it.", "The remaining notes are on the crystal's structure and ground state.", "The gap in r²SCAN is typically 20 to 30% too narrow, by our tests."], "caution": "Some of these results are doubtful; see the notes after them.", "structure": {"cell": {"a": 7.316, "b": 7.525, "c": 9.96, "alpha": 84.86, "beta": 70.05, "gamma": 61.23}, "sites": [["K", "2i", 0.0669, 0.452, 0.1681], ["K", "2i", 0.0793, 0.9269, 0.1736], ["K", "2i", 0.2342, 0.2736, 0.4949], ["K", "2i", 0.3956, 0.568, 0.8617], ["Pb", "2i", 0.2975, 0.7163, 0.475], ["Pb", "2i", 0.3992, 0.0598, 0.8668], ["O", "2i", 0.0568, 0.2176, 0.9857], ["O", "2i", 0.191, 0.5984, 0.3489], ["O", "2i", 0.3369, 0.4801, 0.6306], ["O", "2i", 0.4983, 0.7992, 0.0072]], "relaxed_in": "r²SCAN", "starting_structure": "a calculated one from the Materials Project"}, "values": {"sites": {"K1": {"Vzz_1e21_V_per_m2": 2.3, "asymmetry": 0.85, "Vzz_axis": "towards a neighbouring O", "isotope": "39K", "quadrupole_coupling_size_MHz": 3.35, "highest_NQR_line_MHz": 1.87}, "K2": {"Vzz_1e21_V_per_m2": -2.86, "asymmetry": 0.92, "Vzz_axis": "towards a neighbouring O", "isotope": "39K", "quadrupole_coupling_size_MHz": 4.18, "highest_NQR_line_MHz": 2.37}, "K3": {"Vzz_1e21_V_per_m2": -2.52, "asymmetry": 0.4, "Vzz_axis": "at 46° to its shortest bond (to O)", "isotope": "39K", "quadrupole_coupling_size_MHz": 3.68, "highest_NQR_line_MHz": 1.89}, "K4": {"Vzz_1e21_V_per_m2": 2.63, "asymmetry": 0.63, "Vzz_axis": "towards a neighbouring O", "isotope": "39K", "quadrupole_coupling_size_MHz": 3.84, "highest_NQR_line_MHz": 2.04}, "Pb1": {"Vzz_1e21_V_per_m2": -46.0, "asymmetry": 0.87}, "Pb2": {"Vzz_1e21_V_per_m2": -48.1, "asymmetry": 0.88}, "O1": {"Vzz_1e21_V_per_m2": 7.64, "asymmetry": 0.21, "isotope": "17O", "quadrupole_coupling_size_MHz": 4.73, "highest_NQR_line_MHz": 1.41}, "O2": {"Vzz_1e21_V_per_m2": 7.19, "asymmetry": 0.2, "isotope": "17O", "quadrupole_coupling_size_MHz": 4.45, "highest_NQR_line_MHz": 1.32}, "O3": {"Vzz_1e21_V_per_m2": -6.3, "asymmetry": 0.81, "isotope": "17O", "quadrupole_coupling_size_MHz": 3.9, "highest_NQR_line_MHz": 1.06}, "O4": {"Vzz_1e21_V_per_m2": -6.51, "asymmetry": 0.64, "isotope": "17O", "quadrupole_coupling_size_MHz": 4.03, "highest_NQR_line_MHz": 1.13}}}, "ground_state": {"method": "r²SCAN", "program": "dft", "energy_above_hull_meV_per_atom": 0, "magnetic_order": "none"}, "notes_on_the_results": {"notes": ["Where the asymmetry is near 1, Vzz's sign and axis say little."]}, "run_times": {"this_property": ["r²SCAN single point with electric field gradients (20 atoms, 100 k-points): 14 s on 16 vCPUs (AMD EPYC)."]}}